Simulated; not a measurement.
{"film": "amorphous Ga–Zn oxide (Ga:Zn = 1:1)", "defect": "one H in an oxygen vacancy", "method": "Plane-wave PAW DFT in VASP 6.6.1, with the potentials In_d, Ga_d_GW, Zn, O and H, at 450 eV, in a periodic amorphous cell of about 72 metal atoms, made self-consistent at the one k-point (¼, ¼, ¼). Each run begins with a rough one in PBEsol, which in a charged cell gives a BRMIX warning, as it starts from neutral atoms. Every run is a single point at a structure that r²SCAN relaxed in our DFT code, in a cell that a learned potential had quenched. A defect's structure is a minimum from a search about one site. It needn't be the lowest there, nor its charge the stable one. The cell has one defect for about 100 O, and a uniform background cancels any charge. Its O are matched to the perfect film's by the least movement, which also names any vacant site, and a distance from the defect is from the nearest of that site and its H. r²SCAN and LAK are meta-GGAs, and HSE06 is a screened hybrid. A shift is a core electron's binding energy, as XPS sees it, less its element's mean in the perfect cell. An initial-state shift has no hole, and is that of the depth of r²SCAN's 1s level, for the metals too. A shift with the hole comes from the cost in total energy of taking an electron from one atom's O 1s, In 3d, Ga 2p or Zn 2p shell and out of the cell, while the valence electrons relax, without spin, and the atoms and the other core electrons are held. That cost less the 1s level's depth is set against its mean over eight O, or two atoms of that metal, drawn at random from the perfect cell, and the difference is added to the initial-state shift. A defect's cell is aligned with the perfect one on the levels of the half of the atoms that lie furthest from the defect. The atoms described are any hydroxyl's O, the nearest metal to any H on metal and, where electrons are trapped, the nearby metal or pair of metals whose spheres gain most s electrons in r²SCAN. Beside an H, those must also match the metals that hold the electrons in our DFT code. If that leaves no O or no metal, the most changed one is added, which is that within 4 Å whose 1s level the defect moves most, up or down. In, Ga and Zn count as bonded to O within 2.65, 2.35 and 2.5 Å, and to H within 2.45, 2.2 and 2.25, and H to O within 1.3.", "film's_making": "The film is modelled by 8 cubic, periodic and stoichiometric cells of 162 atoms, with no surface and no hydrogen of their own. A learned potential cooled each from a melt, at 10 K/ps from 1,900 to 700 K, at no pressure. r²SCAN relaxed the cells to zero pressure, though a cube keeps a shear stress of about 1 GPa, and aged them: it put a vacancy (neutral, and +2) or a proton at each O, or a hydride beside each metal atom, relaxed, undid that and relaxed again, and kept any form that was over 0.04 eV lower with no O–O or metal–metal bond. A wider search can still find lower ones. A sputtered or ALD film isn't made so, and its structure may differ.", "known_errors": "An initial-state shift can have the wrong sign beside a defect: in our first 450 or so defects, r²SCAN's hole added 0.4 to 1.0 eV at a hydroxyl, and took 0.3 to 1.0 eV from a metal with trapped electrons, 0.2 ± 0.1 from a hydride's metal and 0.1 ± 0.2 from an O beside a vacancy. Beside a charged defect that was alone, with no free carriers, the shifts would be roughly 0.2 eV higher for each positive charge and lower for each negative one, which can be 100% of them, and that isn't added. The few drawn atoms leave the zero of the shifts with a hole unsure by about 0.04 eV, or 8% of a shift of 0.5 eV. In five defects' cells, a cutoff of 600 eV or four k-points moved r²SCAN's shifts by at most 0.01 eV, or 2% of their mean size. Between gases, such shifts were within about 5% of those of PySCF with all electrons, though each metal had only two or three gases. No larger cell was tried, and no second code has repeated a film.", "lab_check": "Against hydroxyls' measured O 1s shifts in eight crystalline hydroxides and oxyhydroxides, r²SCAN's were 14% (0.16 eV) off on average, mostly too small, which passes our bar of 25%. LAK's and HSE06's were 12% off. In amorphous InGaZnO₄, ZnGa₂O₄ and ZnAl₂O₄, seven separations of O 1s from a metal's line, less the same in that metal's own oxide, were 92% (0.23 eV) off in r²SCAN, which misses that bar, though the sources themselves scatter by 0.1 to 0.3 eV. The shifts of metal–metal bonds in GaSe and InSe had the right sign and were 33% too small, but are too few for a test. No shift at a vacancy or a hydride was checked.", "series": "XPS shifts: single H atoms in oxygen vacancies in amorphous Ga–Zn oxide (Ga:Zn = 1:1)", "cell": {"name": "cell 4, site 148", "atoms_with_no_defect": "Ga36 Zn36 O90", "side_Å": 12.64, "film's_density_g/cm³": 5.17}, "charge": "−1", "hydrogen_is": "H on metal", "metals_about_the_vacant_site_in_the_perfect_film": "Ga2Zn2", "atoms_within_4_Å_of_the_defect_or_described_below,_by_their_numbers_in_this_cell,_xyz_in_Å": "the vacant site: 1.07 1.03 -0.91; H 161: 0.00 0.00 0.00; Ga 10: 0.11 1.51 -0.75; Ga 21: 1.68 0.48 -2.36; Zn 71: 1.70 -0.70 0.48; Zn 57: -1.01 -0.38 1.57; O 154: 0.88 2.56 0.66; Zn 51: 2.78 2.11 0.36; O 150: 0.81 -1.04 2.09; O 108: 2.19 -1.15 -1.37; O 115: -2.31 -1.08 0.12; O 91: -1.39 1.60 1.71; O 88: -1.62 1.66 -1.44; O 145: 3.41 0.28 0.60; Zn 41: -2.75 0.09 -1.46; O 98: 2.87 1.49 -3.48; O 114: 0.79 -0.18 -3.87; O 138: 3.39 3.27 -1.13; Zn 56: -1.88 -2.35 -1.20; Zn 45: 2.60 3.45 -2.91; O 116: -0.25 -2.83 -2.26; Zn 67: 1.52 -3.03 -1.55; Zn 60: 4.25 -0.93 -0.80; Ga 4: -0.21 3.09 2.10; O 105: -2.12 -1.05 -3.06; O 73: -2.08 -1.37 2.96; O 81: 0.80 3.97 -3.41; Ga 6: -3.09 2.15 1.32", "about_this_form": ["Its H is bonded as at charge +1, and metals nearby trap the two further electrons. Except in Ga-rich films with no In, such forms nearly always lie over their site's form at +1 in HSE06, even with the Fermi level at the conduction edge."], "atoms": [{"line": "O 1s of atom 88", "is": "the most changed O within 4 Å", "neighbours_(and_how_many_O_each_metal_has)": "Ga at 1.87 Å (4 O), Ga at 1.88 Å (2 O), Zn at 1.93 Å (4 O)", "from_the_defect_Å": 2.73, "in_the_perfect_film": "Ga at 1.83 Å (4 O), Zn at 1.89 Å (4 O), Ga at 1.90 Å (5 O)", "moved_from_there_Å": 0.19, "initial-state_shift_in_r²SCAN_eV": -0.04, "of_which_the_change_from_the_perfect_film_eV": 0.42, "shift_with_the_hole_eV": {"r²SCAN": -0.13, "LAK": -0.12, "HSE06": -0.12}}, {"line": "Ga 2p of atom 10", "is": "a metal with a share of the trapped electrons", "neighbours": "O at 1.88 and 1.92 Å; H at 1.69 Å; nearest metal Ga at 2.47 Å", "from_the_defect_Å": 1.09, "in_the_perfect_film": "O at 1.89, 1.90, 1.94, 1.96 and 2.10 Å; nearest metal Ga at 2.91 Å", "moved_from_there_Å": 0.86, "s_electrons_gained_in_r²SCAN": 0.14, "initial-state_shift_in_r²SCAN_eV": 0.3, "of_which_the_change_from_the_perfect_film_eV": 0.22, "shift_with_the_hole_eV": {"r²SCAN": -0.25, "LAK": -0.27, "HSE06": -0.26}}, {"line": "Ga 2p of atom 21", "is": "a metal with a share of the trapped electrons", "neighbours": "O at 1.87, 1.93 and 1.98 Å; nearest metal Ga at 2.47 Å", "from_the_defect_Å": 1.66, "in_the_perfect_film": "O at 1.84, 1.85, 1.88 and 1.89 Å; nearest metal Zn at 2.84 Å", "moved_from_there_Å": 0.3, "s_electrons_gained_in_r²SCAN": 0.1, "initial-state_shift_in_r²SCAN_eV": 0.08, "of_which_the_change_from_the_perfect_film_eV": -0.04, "shift_with_the_hole_eV": {"r²SCAN": -0.34, "LAK": -0.35, "HSE06": -0.37}}], "other_atoms_within_4_Å": {"columns": "the atom (and its neighbours), its distance from the defect in Å, its initial-state shift in r²SCAN, and the change in that from the perfect film, in eV", "rows": ["Zn 71 (3 O and 1 H, was 4 O) 1.90 0.66 0.42", "Zn 57 (4 O and 1 H, was 4 O) 1.90 -0.15 -0.04", "O 154 (Ga2Zn) 2.20 0.06 0.26", "Zn 51 (4 O, was 5 O) 2.39 0.13 0.35", "O 150 (GaZn2) 2.47 -0.27 -0.26", "O 108 (GaZn3) 2.49 0.11 -0.02", "O 115 (Zn4) 2.55 -0.30 -0.05", "O 91 (Ga2Zn) 2.72 -0.24 -0.39", "O 145 (Zn4) 2.88 -0.12 0.27", "Zn 41 (4 O) 3.12 -0.07 0.26", "O 98 (GaZn3) 3.18 0.17 -0.21", "O 114 (Ga2Zn) 3.21 -0.10 -0.22", "O 138 (Zn4) 3.22 -0.01 0.16", "Zn 56 (4 O) 3.24 0.30 0.03", "Zn 45 (4 O) 3.49 -0.36 -0.03", "O 116 (GaZn3) 3.63 0.22 -0.03", "Zn 67 (4 O) 3.73 0.03 0.13", "Zn 60 (6 O) 3.73 -0.51 0.12", "Ga 4 (4 O) 3.75 0.32 -0.08", "O 105 (GaZn3) 3.86 -0.09 0.08", "O 73 (GaZn3) 3.87 -0.10 -0.05", "O 81 (Ga2Zn) 3.87 -0.33 -0.08", "Ga 6 (4 O) 3.99 -0.16 -0.15"]}, "initial-state_shifts_in_r²SCAN_of_the_cell's_89_O": {"mean_change_from_the_perfect_film_of_the_14_within_4_Å_eV": -0.01, "greatest_eV": {"here": 0.82, "at_the_same_sites_in_the_perfect_film": 1.13}, "number_over_+0.8_eV": {"here": 1, "at_the_same_sites_in_the_perfect_film": 2}}, "rough_addition_to_the_shifts_beside_the_defect_if_it_were_alone,_with_no_background_or_free_carriers,_as_a_point_charge_in_the_film's_calculated_static_permittivity_eV": -0.25, "mean_seconds_for_one_hole_on_16_vCPUs,_with_the_last_two_starting_from_r²SCAN's_orbitals": {"the start in PBEsol": 228, "r²SCAN": 244, "LAK": 286, "HSE06": 2638}, "run_times": ["r²SCAN ground state, with core levels and field gradients, in VASP, 2 runs (162 atoms): 352 to 679 s each on 16 vCPUs (AMD EPYC).", "single points with a core hole in r²SCAN, then LAK, then HSE06, in VASP, 3 runs (162 atoms): 2,137 to 5,567 s each on 16 vCPUs (AMD EPYC, Intel Xeon).", "LAK ground state, with core levels and field gradients, in VASP (162 atoms): 375 s on 16 vCPUs (AMD EPYC).", "HSE06 ground state, with core levels and field gradients, in VASP (162 atoms): 3,519 s on 16 vCPUs (AMD EPYC)."]}